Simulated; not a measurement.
{"formula": "Cs3AuCl2", "space_group": "Immm", "property": "orbital make-up of the electronic states", "method": {"name": "r²SCAN+rVV10, with Löwdin's projections of the states", "program": "our DFT code", "known_error": "In our tests on 61 crystals, our DFT code and VASP agreed within 0.05 eV on a centre and 1 point on a share nine times in ten, but another choice of orbitals often changes a share by 10 to 60% of itself, and typically moves a centre by 0.1 eV, or by 0.3 for an early metal's d and 0.7 for a metal's p."}, "notes": ["Our DFT code projects the states on free atoms' orbitals, made orthogonal by Löwdin's method, and our own script averages over energy, so counts and shares are approximate.", "A shell's centre is the mean energy of the middle 80% of its filled states, over all its element's atoms, and its marks are the means around their 10% and 90% points. Its count includes its share of the bonds, so a formally empty shell has one too.", "Energies are from the valence-band top, and states are counted down to −12 eV, or −17 for Cs 5p and Cl 3p. A shell may have gaps between its marks, so its centre is a mean and needn't be a level. Weight in a distant band can pull a mark far out, and the centre too.", "The shares of the highest filled and the lowest empty state are means over any states that are degenerate with them. Those within 0.3 eV can differ, since a flatter band nearby can outweigh that state.", "The empty d shell of Cs isn't projected on, so the other atoms' shares take in part of that weight.", "These states are calculated without spin–orbit coupling, which would split Au 5d and Cs 5p.", "The remaining notes are on the crystal's structure and ground state.", "In our tests on compounds of Rh, Ir, Pd, Pt or Au with oxygen or a halogen, the gap in r²SCAN+rVV10 was typically 30 to 50% narrower than HSE06's, which may itself be too wide.", "With spin–orbit coupling a gap in r²SCAN+rVV10 is usually too narrow, so it needn't be nearer the real one than the gap without."], "caution": "Some of these results are doubtful; see the notes after them.", "values": {"filled_shells": {"Cs 5p": {"electrons_per_atom": 6.0, "centre_eV": -7.49, "lower_mark_eV": -7.7, "upper_mark_eV": -7.4}, "Au 5d": {"electrons_per_atom": 10.0, "centre_eV": -1.36, "lower_mark_eV": -1.4, "upper_mark_eV": -1.3}, "Cl 3p": {"electrons_per_atom": 5.8, "centre_eV": -1.9, "lower_mark_eV": -2.1, "upper_mark_eV": -1.7}}, "shares_within_0.3_eV_of_the_valence_band_top_percent": {"Cl 3p": 2, "Au 5d": 1, "the rest": 97}, "shares_within_0.3_eV_of_the_conduction_band_bottom_percent": {"Cl 3p": 3, "the rest": 97}, "shares_of_the_highest_filled_state_percent": {"Au 5d": 1, "Cl 3p": 1, "the rest": 98}, "shares_of_the_lowest_empty_state_percent": {"Cl 3p": 3, "the rest": 97}}, "structure": {"cell": {"a": 4.922, "b": 6.987, "c": 14.907}, "sites": [["Cs", "2a", 0, 0, 0], ["Cs", "4i", 0, 0, 0.3263], ["Au", "2d", 0.5, 0, 0.5], ["Cl", "4j", 0.5, 0, 0.1649]], "relaxed_in": "r²SCAN+rVV10", "starting_structure": "a calculated one from the Alexandria database"}, "ground_state": {"method": "r²SCAN+rVV10", "program": "our DFT code", "energy_above_hull_meV_per_atom": 65, "magnetic_order": "none"}, "notes_on_the_results": {"notes": ["The highest energy at which Cs 5p holds most of the states is −7.27 eV, and the next band begins 5.05 eV above that.", "The rest of the states lies in shells that aren't named, such as most elements' outer s, or in no orbital, as between the atoms. At the valence-band top and conduction-band bottom it is so large that the named shells are a poor description. Most metals' empty p shells aren't projected on, so their neighbours' counts and shares take in part of that weight."]}, "run_times": {"this_property": ["Our DFT code, r²SCAN+rVV10 single point with density of states (6 atoms, 6×6×6 k-mesh, 12×12×12 k-mesh for the density of states): 35 s on 16 vCPUs (Intel Xeon)."]}}